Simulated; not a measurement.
{"material": "amorphous SiO₂/largely crystalline HfO₂ with an oxide layer of Pm", "family": "dipole layers between amorphous silica and largely crystalline hafnia", "design": {"dopant": "Pm", "codopant": null, "share": 50}, "added_cations_1e14_per_cm2": {"Pm": 7.26}, "method": "Learned potentials made this structure. NEP89 quenched the two films, and PET-MAD relaxed them, and then, with every mass set to 25 u, melted the middle of the stack at 5000 K, held it at 3200 K for 4.5 ps, cooled it to 1400 K in 9 ps and then to 100 K, and relaxed it. r²SCAN in our DFT code at 500 eV (PAW, Γ point, dipole correction) then relaxed it for up to 12 steps, towards 0.12 eV/Å. Atoms tagged 0 stayed where the potentials put them, and those tagged 2 moved as one body. The undoped stacks' and crystalline oxides' values were calculated beforehand in our DFT code, with the same PAW files. A threshold shift is the vacuum step of a blank, which is the same stack with a layer of HfO₂, less this stack's. The learned potential is poor for open 4f shells, so it melted La in place of Pm, and only the DFT relaxation tells the two apart. There Pm is trivalent, with its 4f electrons held in the core, so their levels are left out of the gap.", "check_against_measurements": "This method missed its check: for six elements, differences between mean shifts were 0.32 V off, where 0.25 was allowed and predicting no change gives 0.44. That supports a large change's direction, and not its size. The other quantities are unchecked. No measured shift was compared for Pm.", "limits": "There is no silicon channel, gate metal or fixed charge, and the layer was put at the interface by hand. The potentials have no explicit long-range electrostatics. PET-MAD's energies favour large dipoles more than r²SCAN's do, so it probably exaggerates differences between layers. The slab's free faces can set its gap. The melt's height is fixed by an assumed volume for each oxide, which the added thickness mostly repeats.", "note": "This is one small glass. Its step scatters from glass to glass by 0.6 to 1.2 V, depending on the layer, so only the mean of many is a prediction. A state's shares are as our DFT code divides it among the atoms, and another division would give other shares.", "caution": "Some of these results are doubtful; see the notes after them.", "zero_of_the_shifts": "The blank only adds HfO₂ to HfO₂, which should shift nothing, yet its vacuum step lies 0.26 ± 0.05 V from that of the stack with no layer, for an unknown cause. So the zero of these shifts is unsure by about that much, and those from the blank were mostly more negative than the measured ones.", "threshold_shift_of_all_cells_V": {"mean": -0.532, "standard_error": 0.08, "cells": 127, "mean_from_the_stack_with_no_layer": -0.267}, "r2SCAN": {"vacuum_step_hafnia_less_silica_eV": -0.943, "slab_gap_eV": 3.852, "highest_filled_state_shares": {"O": 0.96, "Si": 0.01, "Hf": 0.02, "Pm": 0.02}, "lowest_empty_state_shares": {"O": 0.48, "Si": 0.0, "Hf": 0.51, "Pm": 0.01}, "threshold_shift_V": -0.602, "largest_force_left_eV_per_angstrom": 0.161, "dopants": {"Pm": {"effective_coordination_number": 5.06, "oxygen_bond_angstrom": 2.363, "share_of_its_oxygens_on_Si": 0.52, "share_of_its_oxygens_on_Hf": 0.48}}, "Si_O_Si_bridges": 41, "oxygens_on_one_Si": 14, "O_O_bonds": 0}, "structure_from_the_learned_potentials": {"cell_angstrom": [10.5, 10.5, 30.0], "elements": "O Si Si Si O O O Si O O O O O O O Si O O Si Si O O Si O O Si O O Si O Si O Si O Si O O O Si O O O O O Si Si O O O Si O O O O Si O O Si O O O O O Si O Si O Si Si Si O O O O O Hf O Hf O O Hf Hf Hf Hf Hf O O O Hf O O O O Hf O Hf O O O O O O O O O O O O O Hf O Hf Hf O Hf Hf O O O O Hf Hf O O O Hf O O Hf O Hf Hf Hf O O O Hf O O O O Hf O O Pm O O O O Pm O Pm O Pm Pm O O Pm O Pm O Pm O O", "tags": "11101010011010101100010010001110100001111110111101101010100001010011101011112111111121212122222122121222122212212221111121112221112222112212212111111111111111111111", "positions_angstrom": [[7.604, 5.503, 13.151], [6.654, 9.992, 10.514], [1.001, 8.511, 12.413], [6.634, 8.382, 7.719], [8.153, 1.316, 15.123], [3.826, 2.789, 9.034], [5.726, 9.217, 11.66], [9.465, 2.589, 8.487], [0.504, 2.255, 8.023], [6.359, 3.497, 11.209], [7.771, 7.977, 12.575], [0.215, 10.23, 7.98], [5.899, 0.932, 10.279], [9.564, 5.928, 6.299], [8.104, 10.319, 11.098], [0.152, 10.073, 6.345], [0.976, 6.041, 10.763], [6.305, 6.228, 11.134], [8.408, 1.641, 6.05], [4.251, 2.934, 7.494], [5.741, 6.997, 7.721], [2.372, 8.948, 15.401], [5.97, 5.375, 7.642], [7.142, 5.053, 6.578], [2.215, 5.151, 13.172], [5.689, 0.572, 6.312], [8.088, 7.968, 7.176], [10.138, 7.206, 8.61], [0.486, 2.186, 10.917], [2.438, 7.746, 12.131], [5.764, 4.832, 10.533], [8.391, 1.663, 7.685], [3.389, 3.291, 10.508], [6.766, 9.087, 9.161], [2.854, 0.858, 6.358], [1.548, 0.157, 5.686], [4.211, 0.313, 5.642], [1.17, 0.878, 10.207], [10.298, 7.073, 10.221], [7.306, 3.577, 15.764], [4.118, 4.767, 10.626], [1.011, 9.854, 13.288], [1.784, 3.259, 10.88], [4.683, 4.481, 7.195], [7.73, 6.517, 11.862], [2.054, 10.335, 14.668], [5.308, 4.837, 14.659], [9.61, 2.546, 10.106], [3.076, 2.492, 6.433], [8.711, 2.705, 15.778], [0.135, 8.51, 11.003], [6.43, 4.784, 9.078], [8.936, 6.401, 10.82], [9.149, 4.119, 8.09], [6.333, 5.956, 14.153], [2.651, 0.53, 7.968], [1.066, 0.761, 15.603], [9.586, 7.378, 7.076], [9.504, 0.503, 5.651], [8.792, 3.213, 5.651], [6.974, 1.133, 5.461], [4.109, 2.341, 11.634], [6.045, 9.573, 6.806], [5.746, 2.009, 11.488], [5.433, 1.809, 7.349], [8.686, 4.574, 6.596], [0.039, 1.952, 12.423], [6.29, 8.601, 13.052], [1.635, 6.287, 12.252], [1.196, 0.878, 8.602], [10.007, 3.461, 15.105], [10.424, 8.464, 6.179], [8.442, 2.503, 20.83], [5.075, 2.493, 20.812], [1.442, 2.231, 21.0], [8.545, 6.6, 19.213], [10.276, 1.18, 22.724], [3.274, 3.751, 20.386], [5.086, 7.859, 20.721], [6.65, 5.406, 18.941], [6.754, 5.159, 16.878], [10.341, 3.69, 20.392], [0.152, 0.375, 20.705], [6.921, 9.13, 20.348], [6.776, 4.959, 24.112], [3.267, 2.469, 18.76], [5.027, 8.911, 24.476], [6.692, 2.737, 18.738], [5.027, 7.543, 23.006], [6.736, 0.115, 18.934], [3.272, 3.709, 22.526], [6.776, 6.427, 22.718], [10.279, 3.709, 22.529], [10.275, 4.958, 24.115], [3.274, 1.18, 22.721], [8.366, 1.357, 18.86], [5.023, 3.662, 24.477], [1.528, 8.908, 24.478], [7.021, 7.974, 18.655], [10.275, 6.428, 22.722], [8.774, 10.352, 20.419], [1.528, 3.661, 24.489], [1.525, 0.851, 24.539], [8.526, 0.854, 24.538], [5.023, 6.206, 17.113], [8.522, 6.106, 24.536], [6.783, 3.707, 22.529], [5.027, 0.852, 24.531], [4.405, 10.361, 19.902], [5.026, 2.293, 23.005], [6.783, 8.956, 22.523], [5.01, 1.393, 18.818], [1.525, 7.543, 23.003], [1.525, 6.104, 24.536], [8.526, 7.545, 23.004], [1.487, 6.282, 19.198], [10.357, 1.791, 19.308], [10.308, 7.415, 18.843], [1.524, 4.854, 20.751], [1.715, 7.493, 20.892], [10.276, 10.205, 24.109], [3.126, 8.934, 20.351], [1.479, 9.935, 19.66], [3.214, 5.17, 18.833], [3.278, 6.429, 22.722], [6.778, 10.208, 24.108], [10.278, 8.957, 22.522], [9.39, 8.404, 15.767], [6.751, 3.905, 20.42], [8.271, 7.717, 20.895], [1.525, 2.296, 23.012], [8.528, 2.297, 23.01], [3.275, 10.204, 24.108], [8.531, 3.663, 24.487], [3.152, 7.713, 18.742], [8.687, 4.962, 20.396], [3.275, 4.957, 24.113], [6.78, 1.179, 22.718], [0.378, 4.516, 18.615], [5.028, 6.105, 24.539], [8.529, 8.911, 24.479], [4.81, 6.428, 19.157], [3.275, 8.956, 22.521], [4.93, 4.999, 20.642], [3.176, 6.14, 15.64], [1.242, 6.579, 16.735], [9.081, 10.347, 17.667], [5.258, 0.976, 16.843], [8.597, 5.721, 17.329], [0.576, 9.093, 17.189], [2.538, 3.83, 15.737], [5.444, 1.968, 14.905], [7.18, 6.536, 15.425], [1.197, 2.76, 17.335], [7.38, 9.376, 16.592], [6.64, 9.633, 14.222], [5.483, 7.262, 13.585], [9.776, 6.215, 15.388], [0.399, 7.105, 13.154], [1.714, 2.894, 13.872], [6.441, 1.529, 12.841], [8.764, 0.319, 13.128], [9.128, 2.522, 17.317], [3.172, 0.888, 14.133]]}, "structure_after_r2SCAN": {"cell_angstrom": [10.5, 10.5, 30.0], "elements": "O Si Si Si O O O Si O O O O O O O Si O O Si Si O O Si O O Si O O Si O Si O Si O Si O O O Si O O O O O Si Si O O O Si O O O O Si O O Si O O O O O Si O Si O Si Si Si O O O O O Hf O Hf O O Hf Hf Hf Hf Hf O O O Hf O O O O Hf O Hf O O O O O O O O O O O O O Hf O Hf Hf O Hf Hf O O O O Hf Hf O O O Hf O O Hf O Hf Hf Hf O O O Hf O O O O Hf O O Pm O O O O Pm O Pm O Pm Pm O O Pm O Pm O Pm O O", "tags": "11101010011010101100010010001110100001111110111101101010100001010011101011112111111121212122222122121222122212212221111121112221112222112212212111111111111111111111", "positions_angstrom": [[7.794, 5.317, 13.044], [6.683, 9.94, 10.551], [1.001, 8.477, 12.43], [6.634, 8.382, 7.719], [8.625, 1.094, 15.163], [3.826, 2.789, 9.034], [5.882, 9.101, 11.745], [9.465, 2.589, 8.487], [0.504, 2.255, 8.023], [6.379, 3.403, 11.164], [8.0, 7.821, 12.441], [0.215, 10.23, 7.98], [5.834, 0.836, 10.385], [9.564, 5.928, 6.299], [8.14, 10.343, 11.052], [0.152, 10.073, 6.345], [1.107, 6.032, 10.77], [6.39, 6.144, 11.149], [8.408, 1.641, 6.05], [4.251, 2.934, 7.494], [5.741, 6.997, 7.721], [2.44, 9.237, 15.448], [5.97, 5.375, 7.642], [7.142, 5.053, 6.578], [2.261, 5.132, 13.24], [5.689, 0.572, 6.312], [8.088, 7.968, 7.176], [10.138, 7.206, 8.61], [0.502, 2.18, 10.908], [2.469, 7.755, 12.196], [5.796, 4.772, 10.548], [8.391, 1.663, 7.685], [3.408, 3.284, 10.52], [6.766, 9.087, 9.161], [2.854, 0.858, 6.358], [1.548, 0.157, 5.686], [4.211, 0.313, 5.642], [1.183, 0.874, 10.203], [10.379, 7.01, 10.208], [7.488, 3.318, 15.672], [4.149, 4.75, 10.648], [0.946, 9.837, 13.294], [1.797, 3.253, 10.901], [4.683, 4.481, 7.195], [7.874, 6.35, 11.785], [2.039, 10.491, 14.569], [5.421, 4.65, 14.394], [9.628, 2.552, 10.104], [3.076, 2.492, 6.433], [8.969, 2.588, 15.68], [0.16, 8.45, 11.007], [6.43, 4.784, 9.078], [9.059, 6.205, 10.727], [9.149, 4.119, 8.09], [6.57, 5.738, 14.103], [2.651, 0.53, 7.968], [1.127, 1.055, 15.422], [9.586, 7.378, 7.076], [9.504, 0.503, 5.651], [8.792, 3.213, 5.651], [6.974, 1.133, 5.461], [4.101, 2.34, 11.654], [6.045, 9.573, 6.806], [5.726, 1.954, 11.558], [5.433, 1.809, 7.349], [8.686, 4.574, 6.596], [0.062, 1.917, 12.411], [6.598, 8.458, 13.056], [1.711, 6.276, 12.29], [1.196, 0.878, 8.602], [10.135, 3.5, 14.935], [10.424, 8.464, 6.179], [8.757, 2.435, 20.654], [5.422, 2.387, 20.654], [1.825, 2.169, 20.862], [8.877, 6.575, 19.096], [10.618, 1.095, 22.574], [3.553, 3.591, 20.254], [5.422, 7.712, 20.564], [7.019, 5.443, 18.955], [7.173, 4.845, 16.934], [10.682, 3.606, 20.25], [0.455, 0.223, 20.57], [7.19, 9.101, 20.116], [7.118, 4.874, 23.962], [3.525, 2.278, 18.673], [5.37, 8.826, 24.327], [6.998, 2.787, 18.546], [5.37, 7.458, 22.856], [7.125, 0.112, 18.598], [3.614, 3.624, 22.377], [7.118, 6.342, 22.568], [10.622, 3.623, 22.38], [10.618, 4.873, 23.965], [3.616, 1.094, 22.571], [8.745, 1.323, 18.702], [5.365, 3.577, 24.327], [1.871, 8.823, 24.328], [7.452, 8.005, 18.434], [10.617, 6.342, 22.572], [9.054, 10.284, 20.285], [1.87, 3.576, 24.339], [1.867, 0.766, 24.389], [8.868, 0.769, 24.388], [5.36, 5.809, 17.028], [8.864, 6.021, 24.386], [7.125, 3.622, 22.379], [5.369, 0.767, 24.381], [4.996, 10.16, 19.786], [5.369, 2.208, 22.856], [7.126, 8.871, 22.373], [5.364, 1.33, 18.672], [1.868, 7.458, 22.854], [1.867, 6.019, 24.386], [8.869, 7.46, 22.854], [1.845, 6.15, 19.14], [10.727, 1.693, 19.221], [10.703, 7.271, 18.73], [1.846, 4.79, 20.685], [2.107, 7.426, 20.763], [10.618, 10.12, 23.96], [3.517, 8.837, 20.192], [1.866, 9.858, 19.54], [3.504, 5.008, 18.687], [3.62, 6.343, 22.572], [7.12, 10.123, 23.958], [10.62, 8.872, 22.372], [9.658, 8.236, 15.819], [7.097, 3.859, 20.305], [8.552, 7.667, 20.748], [1.867, 2.21, 22.863], [8.87, 2.212, 22.861], [3.617, 10.119, 23.958], [8.873, 3.577, 24.338], [3.475, 7.579, 18.601], [9.078, 4.901, 20.249], [3.617, 4.872, 23.963], [7.122, 1.094, 22.569], [0.844, 4.325, 18.484], [5.37, 6.02, 24.389], [8.872, 8.826, 24.33], [5.105, 6.257, 19.032], [3.617, 8.871, 22.372], [5.218, 4.862, 20.5], [3.491, 5.67, 15.656], [1.532, 6.453, 16.424], [9.626, 10.314, 17.62], [5.332, 1.119, 16.703], [8.98, 5.517, 17.293], [0.888, 8.849, 17.112], [2.963, 3.496, 15.635], [5.126, 2.198, 14.828], [7.479, 6.135, 15.385], [1.54, 2.507, 17.303], [7.894, 9.452, 16.453], [7.123, 9.485, 14.166], [5.8, 7.152, 13.676], [10.034, 6.101, 15.336], [0.425, 7.047, 13.151], [1.643, 2.906, 13.815], [6.356, 1.532, 12.968], [8.826, 0.367, 13.044], [9.481, 2.536, 17.219], [3.13, 0.998, 13.904]]}, "notes_on_the_results": {"known_limit": "Where our DFT code holds a lanthanide's 4f shell in the core, it uses pslibrary's PAW files with an added f projector. That projector was set by agreement with VASP, so a repeat in VASP isn't wholly independent. "}, "run_times": ["melt and quench of 2 cells with the learned potential PET-MAD, 64 runs (164 atoms): 2,072 to 5,028 s each on 4 vCPUs (AMD EPYC, Intel Xeon).", "r²SCAN relaxation in our DFT code, 128 runs (164 atoms): 156 to 1,005 s each on 16 vCPUs (AMD EPYC, Intel Xeon).", "HSE06 single point in our DFT code, 4 runs (164 atoms): 430 to 716 s each on 16 vCPUs (AMD EPYC, Intel Xeon)."]}